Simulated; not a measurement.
{"formula": "BaPd4CuSb2", "space_group": "R-3m", "property": "plasma frequency and Fermi velocity", "method": {"name": "r²SCAN", "program": "The DFT code and BoltzTraP2 26.3.1", "known_error": "In our tests on 28 metals, its plasma frequencies missed the measured ones by 13% in the median and were mostly too high, most of all in the magnets Fe and FeSn, at 1.7 and 2.6 times the measured."}, "notes": ["BoltzTraP2 interpolated the bands from 391 irreducible k-points. The sums over the Fermi surface are at 300 K, without spin–orbit coupling. The plasma frequency is Drude's, unscreened. All electrons are taken to have one mean free path λ, which isn't calculated. Correlations that make electrons heavier are left out."], "values": {"plasma_frequency_eV": 3.97, "rms_fermi_velocity_1e5_m_per_s": 4.64, "resistivity_times_mean_free_path_1e-16_ohm_m2": 16.4, "lowest_plasma_frequency_eV": 1.26, "highest_plasma_frequency_eV": 4.78, "resistivity_times_mean_free_path_along_best_axis_1e-16_ohm_m2": 11.5, "resistivity_times_mean_free_path_along_worst_axis_1e-16_ohm_m2": 111}, "structure": {"cell": {"a": 4.471, "c": 28.703}, "sites": [["Ba", "3a", 0, 0, 0], ["Pd", "6c", 0, 0, 0.141], ["Pd", "6c", 0, 0, 0.413], ["Cu", "3b", 0, 0, 0.5], ["Sb", "6c", 0, 0, 0.2372]], "relaxed_in": "r²SCAN", "starting_structure": "a calculated one from the Alexandria database"}, "ground_state": {"method": "r²SCAN", "program": "dft", "energy_above_hull_meV_per_atom": 101, "magnetic_order": "none"}, "notes_on_the_results": {"notes": ["The plasma frequency is 4.78 eV in the ab plane and 1.26 along c, with a root mean square of 3.97. On their own k-mesh, these sums have 0.58 states per eV and atom at the Fermi level.", "The resistivity times λ is 11.5 × 10⁻¹⁶ Ω m² in the ab plane and 111 along c, with a harmonic mean of 16.4."]}, "run_times": {"this_property": ["r²SCAN single point with band energies (8 atoms, 338 k-points, bands at 60 k-points): 16 s on 4 vCPUs (Intel Xeon).", "r²SCAN single point with band energies, 4 runs (8 atoms, 338 k-points): from 13 s (bands at 144 k-points) to 25 s (bands at 320 k-points) on 16 vCPUs, summing to 76 s.", "BoltzTraP2, band interpolation and Boltzmann transport, 3 runs (8 atoms, 6 bands): from 5 s (60 irreducible k-points) to 6 s (391 irreducible k-points) on 4 vCPUs (Intel Xeon), summing to 16 s.", "Together these used 22 vCPU-minutes."]}}